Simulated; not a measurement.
{"material": "amorphous Hf₀.₈Y₀.₂O₁.₃₈N₀.₃₅ on 4H-SiC", "family": "amorphous insulators on GaN and silicon carbide", "design": {"channel": "4H-SiC", "host": "Hf", "guest": "Y", "share": 0.2, "nitrogen": 0.2}, "what": "one cell of amorphous Hf₀.₈Y₀.₂O₁.₃₈N₀.₃₅", "formula": "Hf30Y7N13O51", "method": "Quenched from the melt with the learned potential PET-MAD, which also gave the vibrations, and relaxed with its cell in r²SCAN (our DFT code). The gap with vibrations is from one snapshot, so its difference from the gap at rest is noisy. A gap is at Γ. It passes over one filled level for every 20 anions, and up to as many empty ones that are spread over fewer than ten atoms. The optical permittivity is from r²SCAN in VASP.", "check_against_measurements": {"summary": "Barriers for holes were compared with 18 photoemission values from three groups, mostly of simple oxides on GaN. A change of insulator within one group's values was 0.63 eV off, against 1.03 eV for predicting no change, but among the metal oxides alone it was hardly better than predicting no change. Barriers for electrons failed the same check (1.6 eV off, no better than no change), and oxynitrides, the interface's own dipole and the other properties are unchecked.", "properties": {"barrier for holes": {"bar": "missed, with an error in a change of 0.63 eV, where 0.5 was allowed and predicting no change gives 1.03", "least_change_taken_as_resolved": "0.65 eV"}}, "failed": {"barrier for electrons": "an error in a change of 1.63 eV, against a bar of 0.50 and 1.60 for predicting no change"}}, "known_limit": "Against 12 measured cases on GaN and SiC, ten of this method's conduction edges were within about 0.8 eV, as often high as low. MgO's was about 3 eV too low, and that of an oxide of Al and Ti 1.5 eV too high. So a change in the barrier for electrons between insulators was no better than predicting none.", "caveats": ["By our own rule, a cell is partly crystallised if its cations' strongest Bragg peak is over half a perfect crystal's. Glassy ones have 0.15 to 0.4 of it, and some lie between.", "The hybrid's gaps of these glasses can miss those of real films by about 2 eV either way. Silica's is 9.9 eV against a measured 8.9 (Afanas'ev and Stesmans, 2000), and MgO's barriers on GaN are 2.3 eV for holes and 0.1 for electrons, against a measured 1.2 and 2.8 (Supardan and colleagues, 2019)."], "quench_ps": 13.8, "partly_crystallised": false, "density_g_cm3": 8.634, "optical_permittivity_zz": 4.77, "gap_ev": {"r2scan": 3.493, "hse06": 4.326, "dielectric_dependent_pbe0": 4.739, "dielectric_dependent_pbe0_with_vibrations": 4.6}, "cations": {"Hf": {"anions_around": 6.1, "median_bond_angstrom": 2.128}, "Y": {"anions_around": 6.571, "median_bond_angstrom": 2.277}}, "largest_force_left_ev_angstrom": 0.059, "structure_from_learned_potential": {"lattice_angstrom": [[11.031, 0.0, 0.0], [0.0, 11.031, 0.0], [0.0, 0.0, 11.031]], "sites_fractional": [["O", 0.2705, 0.2681, 0.2588], ["Hf", 0.1054, 0.8325, 0.9486], ["Hf", 0.3955, 0.597, 0.5162], ["Hf", 0.8786, 0.3063, 0.0477], ["O", 0.5646, 0.8026, 0.3782], ["O", 0.1602, 0.8481, 0.7703], ["O", 0.1261, 0.4324, 0.9126], ["Hf", 0.58, 0.8899, 0.5609], ["Hf", 0.6364, 0.4602, 0.5873], ["Y", 0.3259, 0.871, 0.3847], ["O", 0.424, 0.9068, 0.8543], ["N", 0.0268, 0.6539, 0.2017], ["Hf", 0.3945, 0.1928, 0.6747], ["Hf", 0.1768, 0.2545, 0.8582], ["O", 0.4079, 0.6714, 0.8478], ["O", 0.0294, 0.1943, 0.9698], ["O", 0.5543, 0.2997, 0.6368], ["O", 0.2973, 0.1197, 0.807], ["Hf", 0.6435, 0.3875, 0.3043], ["N", 0.7561, 0.7732, 0.1864], ["Hf", 0.6677, 0.6662, 0.3296], ["Hf", 0.0503, 0.8506, 0.6003], ["O", 0.9439, 0.952, 0.7027], ["O", 0.4036, 0.8277, 0.1757], ["N", 0.5554, 0.5225, 0.4184], ["Y", 0.9147, 0.132, 0.7968], ["O", 0.5086, 0.3265, 0.1892], ["Y", 0.1252, 0.1438, 0.1503], ["O", 0.7781, 0.4292, 0.4375], ["Hf", 0.7639, 0.637, 0.0559], ["N", 0.2878, 0.3582, 0.7329], ["O", 0.5679, 0.2406, 0.4051], ["Hf", 0.8361, 0.8153, 0.7933], ["O", 0.0285, 0.4593, 0.4266], ["O", 0.0536, 0.7259, 0.4479], ["N", 0.529, 0.0476, 0.6457], ["O", 0.8144, 0.1284, 0.0482], ["Hf", 0.3468, 0.3616, 0.1189], ["O", 0.9076, 0.5076, 0.017], ["O", 0.0606, 0.25, 0.4867], ["N", 0.465, 0.0927, 0.1679], ["Y", 0.1623, 0.5733, 0.3435], ["Hf", 0.9332, 0.3185, 0.3543], ["O", 0.6926, 0.5345, 0.1984], ["O", 0.4111, 0.8027, 0.5695], ["O", 0.2758, 0.631, 0.6701], ["Hf", 0.4105, 0.1667, 0.3287], ["O", 0.8128, 0.7053, 0.4222], ["O", 0.7448, 0.1824, 0.7074], ["Hf", 0.1501, 0.3675, 0.5924], ["O", 0.9475, 0.7169, 0.6798], ["N", 0.649, 0.8212, 0.7261], ["Hf", 0.6637, 0.3006, 0.8375], ["N", 0.6133, 0.9525, 0.0334], ["O", 0.4717, 0.0022, 0.3909], ["O", 0.2984, 0.1809, 0.5216], ["O", 0.0193, 0.3506, 0.1739], ["N", 0.9244, 0.825, 0.9669], ["O", 0.2715, 0.2262, 0.0234], ["Hf", 0.9058, 0.4966, 0.8155], ["N", 0.7823, 0.6428, 0.8641], ["O", 0.2325, 0.0413, 0.3111], ["O", 0.7903, 0.3002, 0.2276], ["O", 0.0755, 0.2198, 0.7153], ["O", 0.6012, 0.4619, 0.7966], ["Hf", 0.2725, 0.5237, 0.8289], ["Hf", 0.0879, 0.5414, 0.0698], ["Hf", 0.6248, 0.162, 0.083], ["Y", 0.9189, 0.5776, 0.5347], ["N", 0.1858, 0.6667, 0.9667], ["Hf", 0.3329, 0.7998, 0.7358], ["Y", 0.3873, 0.6698, 0.0531], ["O", 0.1816, 0.9713, 0.0361], ["Hf", 0.6611, 0.1559, 0.5506], ["O", 0.5392, 0.6053, 0.6372], ["Hf", 0.8042, 0.9397, 0.0662], ["O", 0.8192, 0.1946, 0.4505], ["O", 0.7217, 0.9854, 0.4901], ["Hf", 0.5992, 0.9845, 0.8396], ["O", 0.2038, 0.9376, 0.5414], ["O", 0.9343, 0.9386, 0.2136], ["Hf", 0.5527, 0.9276, 0.2153], ["N", 0.8532, 0.3309, 0.8569], ["O", 0.3219, 0.6784, 0.376], ["O", 0.9985, 0.1447, 0.3045], ["O", 0.3765, 0.4725, 0.9726], ["O", 0.6874, 0.3278, 0.0193], ["O", 0.7937, 0.5003, 0.6645], ["Hf", 0.937, 0.775, 0.2947], ["O", 0.7085, 0.0377, 0.237], ["O", 0.781, 0.9831, 0.8674], ["O", 0.2495, 0.5125, 0.1688], ["Hf", 0.6005, 0.6443, 0.8172], ["Hf", 0.8472, 0.0422, 0.357], ["Hf", 0.1331, 0.0877, 0.4523], ["N", 0.551, 0.1595, 0.9048], ["O", 0.0411, 0.4817, 0.6813], ["O", 0.985, 0.9609, 0.458], ["O", 0.5863, 0.6539, 0.0053], ["O", 0.2722, 0.4654, 0.4883], ["Y", 0.3675, 0.0409, 0.9904]]}, "structure_after_r2scan": {"lattice_angstrom": [[11.092, -0.143, 0.159], [-0.143, 11.245, 0.286], [0.159, 0.286, 10.766]], "sites_fractional": [["O", 0.2663, 0.2547, 0.2956], ["Hf", 0.0879, 0.7978, 0.9698], ["Hf", 0.4011, 0.6074, 0.5163], ["Hf", 0.8731, 0.306, 0.0504], ["O", 0.5772, 0.7977, 0.3839], ["O", 0.146, 0.8381, 0.7704], ["O", 0.176, 0.4036, 0.964], ["Hf", 0.5619, 0.8957, 0.5574], ["Hf", 0.6406, 0.4634, 0.5767], ["Y", 0.2885, 0.8753, 0.3917], ["O", 0.4137, 0.8937, 0.8629], ["N", 0.0494, 0.6893, 0.163], ["Hf", 0.4057, 0.1876, 0.6891], ["Hf", 0.186, 0.2407, 0.8742], ["O", 0.4214, 0.6607, 0.861], ["O", 0.023, 0.1969, 0.9777], ["O", 0.5613, 0.3006, 0.637], ["O", 0.2958, 0.1109, 0.8207], ["Hf", 0.6399, 0.3884, 0.2895], ["N", 0.768, 0.7779, 0.1848], ["Hf", 0.6789, 0.666, 0.3249], ["Hf", 0.0401, 0.8788, 0.5921], ["O", 0.9363, 0.9733, 0.6918], ["O", 0.4016, 0.838, 0.1624], ["N", 0.5578, 0.5205, 0.4084], ["Y", 0.9093, 0.1413, 0.8051], ["O", 0.4797, 0.3309, 0.2136], ["Y", 0.0938, 0.0872, 0.1393], ["O", 0.7613, 0.4011, 0.4382], ["Hf", 0.7825, 0.6503, 0.0428], ["N", 0.2952, 0.3509, 0.7451], ["O", 0.5838, 0.2298, 0.4003], ["Hf", 0.8278, 0.8253, 0.7821], ["O", 0.0105, 0.4828, 0.3997], ["O", 0.0844, 0.7424, 0.4335], ["N", 0.5279, 0.0504, 0.6491], ["O", 0.8107, 0.1294, 0.0319], ["Hf", 0.3198, 0.349, 0.1287], ["O", 0.9162, 0.5157, 0.0014], ["O", 0.0727, 0.2793, 0.4857], ["N", 0.4702, 0.0911, 0.1761], ["Y", 0.1727, 0.5856, 0.3415], ["Hf", 0.9292, 0.3265, 0.358], ["O", 0.7148, 0.5369, 0.1949], ["O", 0.3868, 0.8089, 0.5818], ["O", 0.2951, 0.6123, 0.6829], ["Hf", 0.4282, 0.1693, 0.3359], ["O", 0.8296, 0.6865, 0.4067], ["O", 0.7448, 0.1896, 0.7156], ["Hf", 0.1581, 0.3758, 0.614], ["O", 0.9432, 0.7371, 0.6682], ["N", 0.6416, 0.8265, 0.7257], ["Hf", 0.6588, 0.3044, 0.8354], ["N", 0.606, 0.953, 0.0357], ["O", 0.4558, 0.9891, 0.3985], ["O", 0.3228, 0.1852, 0.5231], ["O", 0.0059, 0.3725, 0.1728], ["N", 0.9037, 0.8126, 0.9623], ["O", 0.2621, 0.1946, 0.0495], ["Hf", 0.894, 0.5028, 0.8058], ["N", 0.7808, 0.6451, 0.8487], ["O", 0.2195, 0.0289, 0.2856], ["O", 0.7899, 0.2891, 0.2312], ["O", 0.0779, 0.2327, 0.7287], ["O", 0.6007, 0.4649, 0.7876], ["Hf", 0.3, 0.5083, 0.8512], ["Hf", 0.0882, 0.5314, 0.0729], ["Hf", 0.6191, 0.1491, 0.0717], ["Y", 0.9455, 0.5984, 0.5352], ["N", 0.1937, 0.6469, 0.9412], ["Hf", 0.3134, 0.7795, 0.7591], ["Y", 0.4089, 0.6637, 0.0648], ["O", 0.1673, 0.9417, 0.0279], ["Hf", 0.6709, 0.1607, 0.5545], ["O", 0.5542, 0.6187, 0.6218], ["Hf", 0.7933, 0.9403, 0.0595], ["O", 0.8373, 0.1833, 0.4643], ["O", 0.7056, 0.9949, 0.4857], ["Hf", 0.5872, 0.9779, 0.8383], ["O", 0.1769, 0.9832, 0.5236], ["O", 0.9392, 0.9553, 0.1917], ["Hf", 0.546, 0.9249, 0.2294], ["N", 0.8471, 0.3375, 0.8577], ["O", 0.3356, 0.6893, 0.3685], ["O", 0.0053, 0.1525, 0.31], ["O", 0.4041, 0.4646, 0.9988], ["O", 0.6768, 0.3214, 0.0269], ["O", 0.8006, 0.5092, 0.6451], ["Hf", 0.9436, 0.7893, 0.2808], ["O", 0.7108, 0.0254, 0.2314], ["O", 0.7727, 0.9804, 0.8627], ["O", 0.2444, 0.5052, 0.1778], ["Hf", 0.6023, 0.6461, 0.8085], ["Hf", 0.8444, 0.0447, 0.3551], ["Hf", 0.165, 0.1427, 0.4228], ["N", 0.5433, 0.1569, 0.8959], ["O", 0.0465, 0.4907, 0.6902], ["O", 0.9369, 0.9134, 0.4334], ["O", 0.6011, 0.6657, 0.0092], ["O", 0.2681, 0.4807, 0.4911], ["Y", 0.3595, 0.0147, 0.0141]]}, "run_times": ["r²SCAN and HSE06 on the channel's crystal in our DFT code (8 atoms): 8 s on 16 vCPUs (Intel Xeon).", "melt, quench and vibrations of the glass with PET-MAD, 6 runs (101 atoms): 1,137 to 1,659 s each on 4 vCPUs (AMD EPYC, Intel Xeon).", "r²SCAN relaxation of the glass in our DFT code, 6 runs (101 atoms): 248 to 1,466 s each on 16 vCPUs (Intel Xeon).", "levels of the glass in our DFT code, once with HSE06 and twice with dielectric-dependent PBE0, 6 runs (101 atoms): 626 to 1,851 s each on 16 vCPUs (Intel Xeon).", "melt and quench of the insulator on the channel with PET-MAD, 10 runs (274 atoms): 930 to 1,544 s each on 16 vCPUs (AMD EPYC, Intel Xeon).", "r²SCAN relaxation of the stack in our DFT code, 10 runs (370 atoms): 264 to 999 s each on 16 vCPUs (Intel Xeon)."]}